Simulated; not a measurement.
{"formula": "KZnBi", "space_group": "P6_3/mmc", "property": "plasma frequency and Fermi velocity", "method": {"name": "r²SCAN+rVV10", "program": "The DFT code and BoltzTraP2 26.3.1", "known_error": "In our tests on 28 metals, its plasma frequencies missed the measured ones by 13% in the median and were mostly too high, most of all in the magnets Fe and FeSn, at 1.7 and 2.6 times the measured."}, "notes": ["The remaining notes are on the crystal's structure and ground state.", "The ground state's two gaps alone don't show whether spin–orbit coupling has inverted the bands."], "caution": "Some of these results are doubtful; see the notes after them.", "values": {"plasma_frequency_eV": null, "rms_fermi_velocity_1e5_m_per_s": null, "resistivity_times_mean_free_path_1e-16_ohm_m2": null}, "structure": {"cell": {"a": 4.646, "c": 10.465}, "sites": [["K", "2a", 0, 0, 0], ["Zn", "2c", "1/3", "2/3", 0.25], ["Bi", "2d", "1/3", "2/3", 0.75]], "relaxed_in": "r²SCAN+rVV10", "starting_structure": "a calculated one from the Alexandria database"}, "ground_state": {"method": "r²SCAN+rVV10", "program": "dft", "energy_above_hull_meV_per_atom": 0, "magnetic_order": "none"}, "notes_on_the_results": {"notes": ["BoltzTraP2 interpolated the bands from 3770 irreducible k-points. The sums over the Fermi surface are at 300 K, without spin–orbit coupling. The plasma frequency is Drude's, unscreened. All electrons are taken to have one mean free path λ, which isn't calculated. Correlations that make electrons heavier are left out. The figures below failed a check, so they are only a guide, and aren't given as values.", "The plasma frequency is 0.74 eV in the ab plane and 0.05 along c, with a root mean square of 0.61. The root-mean-square velocity is 6.84 × 10⁵ m/s. On their own k-mesh, these sums have 0.010 states per eV and atom at the Fermi level.", "The resistivity times λ is 861 × 10⁻¹⁶ Ω m² in the ab plane and 27000 along c, with a harmonic mean of 1300. A product of over 999 isn't given as a value, since it is only rough, and the k-mesh's noise can make it far too low.", "With under 0.02 states per eV and atom at the Fermi level the sums are unsure, since the k-meshes may miss or misjudge such small pockets of carriers.", "A plasma frequency under 0.2 eV may be mostly the k-mesh's noise.", "The remaining notes are on the crystal's structure and ground state.", "Learned potentials relaxed some other structures of this formula and put them higher, and DFT didn't calculate them, so one may still be lower.", "The ground state's bands, in r²SCAN+rVV10, touch or overlap only slightly, and that functional can close a real gap."]}, "run_times": {"this_property": ["r²SCAN+rVV10 single point with band energies, 2 runs (6 atoms, 324 k-points): 21 s (bands at 42 k-points) and 27 s (bands at 96 k-points) on 4 vCPUs (Intel Xeon).", "r²SCAN+rVV10 single point with band energies, 10 runs (6 atoms, 324 k-points): from 5 s (bands at 320 k-points) to 39 s (bands at 1,885 k-points) on 16 vCPUs, summing to 2.6 min.", "BoltzTraP2, band interpolation and Boltzmann transport, 5 runs (6 atoms, 6 bands): from 7 s (42 irreducible k-points) to 23 s (1,470 irreducible k-points) on 4 vCPUs (Intel Xeon), summing to 58 s.", "BoltzTraP2, band interpolation and Boltzmann transport (6 atoms, 6 bands, 3,770 irreducible k-points): 81 s on 32 vCPUs (AMD EPYC).", "Together these used 93 vCPU-minutes."]}}